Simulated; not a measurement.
{"title": "H₂O replacing Br on (*Si)₂(*SiBr)SiBr, with a second H₂O as the proton's relay, on Si(100)-(2×1), with one Br on each dimer atom", "sort": "exchange of an end group", "process": "chemical etching, by neutral molecules or atoms in a vacuum, with no ions, light or solvent", "equation": "(*Si)₂(*SiBr)SiBr + H₂O(g) + H₂O(g) → (*Si)₂(*SiBr)Si(OH) + HBr(g) + H₂O(g)", "notation": "A star marks an atom that is bound to the rest of the solid, a dot a dangling bond, and (g) one molecule or atom in the gas.", "surface": "Si(100)-(2×1), with one Br on each dimer atom.", "molecules": ["H₂O, water"], "series": [{"series": "A molecule breaks one of a surface atom's bonds (the etchant: H₂O; the surface: Si(100)-(2×1), with one Br on each dimer atom; the site: 1; the bond: to Br; the atom's end groups: Br; the atom's bonds to the solid: 3)", "what_changes": "the proton's relay", "here": "H₂O"}, {"series": "A molecule breaks one of a surface atom's bonds (the etchant: H₂O; the proton's relay: H₂O; the atom's end groups: Br; the atom's bonds to the solid: 3; the kind of bond: an end group's)", "what_changes": "the surface and its site", "here": "Si(100)-(2×1), with one Br on each dimer atom; site 1; (*Si)₂(*SiBr)SiBr; bond to Br"}, {"series": "A molecule breaks one of a surface atom's bonds (the etchant: H₂O; the proton's relay: H₂O; the surface: Si(100)-(2×1), with one X on each dimer atom; the site: 1; the bond: to X; the atom's end groups: X; the atom's bonds to the solid: 3)", "what_changes": "the halogen X", "here": "Br"}], "method": {"slab": "The slab was cut from the bulk crystal, with 7 atomic layers and an H-capped back. The lowest 2 layers and their H are held. For this record DFT relaxed all but the 32 held atoms of the slab's 80 (Si₅₆H₁₆Br₈), in a periodic cell of 10.87 by 10.87 Å at 90° (1.18 nm²) that is 27.5 Å high. The cell's sides and the held atoms' places were set beforehand, with our DFT code, another plane-wave PAW code.", "dft": "Plane-wave PAW DFT in VASP 6.6.1, with a cutoff of 500 eV, a 2×2 mesh of k-points shifted from Γ by 0.5 and 0.5 of a step, Gaussian smearing of 0.01 eV and a dipole correction. Each gas is one molecule in a box, at the same cutoff. The PAW datasets are VASP's Br_GW, H_GW, O_GW_new and Si, whose projectors are applied in real space on slabs. Structures were converged on r²SCAN+rVV10's own forces, to 0.03 eV/Å unless a doubt says otherwise, by our optimiser, in which a learned potential only chooses the next point. Each energy is then a single point from a fresh start, with its total moment held at a whole number. Where a closed shell on a slab had orbitals that polarise easily, or a narrow gap, a start with opposed moments was tried too, and a triplet if that won, if the gap was narrow or, in r²SCAN+rVV10, if one atom had filled and empty levels close together. A molecule with a small gap was tried at other total moments. Other methods began from r²SCAN+rVV10's moments, and on a slab kept an open shell's total. The lowest state is given, and that search can miss a lower one. The values in HSE06-D3(BJ), rev-vdW-DF2 and RPBE are such single points on r²SCAN+rVV10's structures, and not those methods' own minima or saddles. RPBE has no dispersion term, so can put a state that dispersion binds, as it does a large adsorbed molecule, far too high. Short launches in RPBE start each run, seed its spins, and print the charges of r²SCAN+rVV10's orbitals, which they then hold still. Their energies and forces, of which VASP can warn, aren't used. HSE06's exact exchange is on VASP's coarser grid (PRECFOCK = Fast), which by an estimate puts about 1% of such cases off by 0.02 to 0.05 eV, or over 10% of a small value.", "search": "Paths were searched with the potential PET-MAD (PET-MAD-S 1.6, learned from r²SCAN without spin), with D3(BJ) added. From 1 choice of reacting atoms it relaxed 179 poses with the bonds half made, tried to climb from 28 of them to saddles, and drove the bonds from 16 other starts, and found 26 paths, repeats included. 5 of the lowest paths were then tried in DFT. The record gives one that runs downhill from the gas if there is one, and otherwise the lowest, preferring those without side reactions. Each saddle has a negative curvature in DFT, and was followed down on both sides. A lower path, or another reaction altogether, may exist. Any barrier between the gas and the path's start wasn't searched for in DFT. Beside those counts, a second search from 40 new starts, with another learned potential, offered DFT two further paths. The lowest product was also sought by a second search, from new starts.", "clusters": "A value “on a cluster” is the slab's in HSE06-D3(BJ), plus the named method's less HSE06-D3(BJ)'s on H13BrO2Si4, which is cut from each structure around the reacting atoms, with H on its 9 cut bonds. A gas is its own cluster. Those runs are PySCF's, all-electron and scalar-relativistic (X2C), with density fitting and no counterpoise correction. The functionals are in x2c-TZVPPall with added diffuse functions, and the VV10 and rVV10 terms are evaluated on densities that were converged without them. CCSD(T) is on restricted Hartree–Fock orbitals in x2c-TZVPPall, with a frozen core, and without the empty natural orbitals that MP2 and HSE06 hardly fill. MP2 adds those orbitals and the step to x2c-QZVPPall with diffuse functions, without extrapolating. Whatever the cluster leaves out, such as most of a molecule's binding by dispersion, stays the hybrid's. As a test of the cut, the change from r²SCAN+rVV10 to HSE06-D3(BJ) in the barrier differs by 0.00 eV between cluster and slab, or 0% of that value. In six steps of deposition, ωB97M-V's values on a cluster lay a mean 0.07 eV (6%) from its values on the whole slab in our DFT code, mostly binding more, and 0.19 eV (25%) for one adsorption.", "zero_point_terms": "They are harmonic, from the vibrations of 11 atoms at and around the reacting bonds, with all the others held. DFT's are from central differences of 0.03 Å, which soften the turning of an X–H, so that a free H₂'s or HF's reads up to about 200i cm⁻¹. "}, "known_errors": ["Where 17 saddles from the same search were set against experiments, mostly for small molecules on silicon and metals, r²SCAN+rVV10's energy from the gas was off by 0.38 eV on average (70% of their mean size), and too low in 16. Against seven measured activation energies of eliminations from silanes, halodisilanes and germanes in the gas, r²SCAN+rVV10 with zero-point terms was off by 0.18 eV on average (8%), and missed our mark on the changes between like reactions (0.28 eV off, or about 100% of their mean size). On those molecules ωB97M-V (7%) and CCSD(T) (5%) met our marks. The highest step of one atom's removal didn't predict the measured activation energies of eight whole etches of Si and SiO₂, and missed our mark. Three of those, all by halogens or their atoms, had a stage for which no path to a stable product was found, and the other five were off by 0.8 eV on average (about 80%). These checks, and any counts of repeated searches, are from calculations in our DFT code, another code. The quickest 26 of 28 steps that were searched afresh in both codes had the same sort of outcome, though in one a search found only a part of the path. Their r²SCAN+rVV10 barriers and other energies differed by a mean 0.018 eV (under 2%), and by at most 0.05 eV but for two reaction energies (0.13 and 0.28 eV), whose searches probably found different products. The other 2 weren't compared.", "In a random 44 steps with a whole barrier, a harder search from another seed moved that by a mean 0.04 eV (3%), and lowered no highest saddle by over 0.05 eV, but in two it found only a barrier 0.3 or 0.5 eV (5 or 48%) higher. Of eight with a partial or stray path, it lowered one by 1.05 eV (75% of those barriers' mean). Of 11 with no barrier, it gave a saddle in one. ", "Energies are electronic ones, extrapolated to no smearing, with no zero-point, thermal or entropy terms and no spin–orbit coupling. They hold for this slab and coverage, and the slab's size wasn't varied for this case."], "reacting_bonds": {"mechanism_searched": "The reacting Si atom gains OH, and the Br atom from which it parts gains H. The proton goes by way of a second H₂O, which takes it and gives up one of its own.", "site_and_mechanism": "by a relay", "bonds_to_form": ["Si49–O81", "O84–H82", "Br73–H85"], "bonds_to_break": ["O81–H82", "O84–H85", "Si49–Br73"]}, "outcome": "Two saddles were found on the path. The step's largest rise is from the path's end to the products apart.", "values": [{"quantity": "barrier", "definition": "The energy of saddle 2 less that of the adsorbed complex. It's the path's largest rise from a minimum to a later saddle. The path itself starts 0.31 eV above the latter, and no barrier between those two was calculated.", "eV": {"r²SCAN+rVV10": 0.52, "CCSD(T) on a cluster": 0.81, "HSE06-D3(BJ)": 0.69, "rev-vdW-DF2": 0.58, "RPBE": 1.37, "ωB97M-V on a cluster": 0.72}, "agreement": "The slab's 3 methods with dispersion span 0.17 eV, or 33% of r²SCAN+rVV10's value.", "zero_point_term_to_add_eV": {"r²SCAN+rVV10": 0.02}}, {"quantity": "saddle's energy from the gas", "definition": "The energy of saddle 2 less that of the reactants apart. It's negative where the saddle lies below the gas's level.", "eV": {"r²SCAN+rVV10": -0.11, "CCSD(T) on a cluster": 0.3, "HSE06-D3(BJ)": 0.12, "rev-vdW-DF2": 0.01, "RPBE": 1.23, "ωB97M-V on a cluster": 0.19}, "agreement": "The slab's 3 methods with dispersion disagree on the sign, and span 0.23 eV, or 209% of r²SCAN+rVV10's value. RPBE, without dispersion, has the opposite sign to r²SCAN+rVV10. CCSD(T) on a cluster has the opposite sign to r²SCAN+rVV10. ωB97M-V on a cluster has the opposite sign to r²SCAN+rVV10.", "zero_point_term_to_add_eV": {"r²SCAN+rVV10": 0.14}}, {"quantity": "reverse barrier", "definition": "The energy of saddle 2 less that of the path's end. It's the largest such rise on the way back from the path's end.", "eV": {"r²SCAN+rVV10": 0.61, "CCSD(T) on a cluster": 0.64, "HSE06-D3(BJ)": 0.57, "rev-vdW-DF2": 0.59, "RPBE": 1.28, "ωB97M-V on a cluster": 0.6}, "agreement": "The slab's 3 methods with dispersion span 0.04 eV, or 7% of r²SCAN+rVV10's value.", "zero_point_term_to_add_eV": {"r²SCAN+rVV10": 0.09}}, {"quantity": "largest rise", "definition": "Each method's own largest rise from one state to a later one, between the reactants and the products, among the states that it calculated. In r²SCAN+rVV10 it's from the path's end to the products apart.", "eV": {"r²SCAN+rVV10": 0.84, "CCSD(T) on a cluster": 0.81, "HSE06-D3(BJ)": 0.88, "rev-vdW-DF2": 0.75, "RPBE": 1.37, "ωB97M-V on a cluster": 0.76}, "agreement": "The slab's 3 methods with dispersion span 0.13 eV, or 15% of r²SCAN+rVV10's value.", "zero_point_term_to_add_eV": {"r²SCAN+rVV10": -0.12}}, {"quantity": "adsorption energy", "definition": "The energy of the adsorbed complex less that of the reactants apart. It's negative where the gas binds, before it reacts. Only places near the reacting sites were searched.", "eV": {"r²SCAN+rVV10": -0.63, "CCSD(T) on a cluster": -0.51, "HSE06-D3(BJ)": -0.57, "rev-vdW-DF2": -0.57, "RPBE": -0.14, "ωB97M-V on a cluster": -0.53}, "agreement": "The slab's 3 methods with dispersion agree on the sign, and span 0.06 eV, or 10% of r²SCAN+rVV10's value. RPBE, without dispersion, has the same sign as r²SCAN+rVV10.", "zero_point_term_to_add_eV": {"r²SCAN+rVV10": 0.12}}, {"quantity": "reaction energy", "definition": "The energy of the products apart less that of the reactants apart. It's negative where the step releases energy. The surface after was relaxed from this path's end, and may not be in its lowest form.", "eV": {"r²SCAN+rVV10": 0.12, "CCSD(T) on a cluster": 0.22, "HSE06-D3(BJ)": 0.32, "rev-vdW-DF2": 0.18, "RPBE": 0.0, "ωB97M-V on a cluster": 0.23}, "agreement": "The slab's 3 methods with dispersion agree on the sign, and span 0.20 eV, or 167% of r²SCAN+rVV10's value.", "zero_point_term_to_add_eV": {"r²SCAN+rVV10": -0.07}}, {"quantity": "reaction energy before anything leaves", "definition": "The energy of the path's end less that of the reactants apart.", "eV": {"r²SCAN+rVV10": -0.72, "CCSD(T) on a cluster": -0.35, "HSE06-D3(BJ)": -0.45, "rev-vdW-DF2": -0.57, "RPBE": -0.05, "ωB97M-V on a cluster": -0.41}, "agreement": "The slab's 3 methods with dispersion agree on the sign, and span 0.27 eV, or 38% of r²SCAN+rVV10's value. RPBE, without dispersion, has the same sign as r²SCAN+rVV10.", "zero_point_term_to_add_eV": {"r²SCAN+rVV10": 0.05}}, {"quantity": "desorption energy of what leaves", "definition": "The energy of the products apart less that of the path's end. It includes the surface's relaxation afterwards, and no barrier to it was searched for.", "eV": {"r²SCAN+rVV10": 0.84, "CCSD(T) on a cluster": 0.57, "HSE06-D3(BJ)": 0.77, "rev-vdW-DF2": 0.75, "RPBE": 0.05, "ωB97M-V on a cluster": 0.63}, "agreement": "The slab's 3 methods with dispersion agree on the sign, and span 0.09 eV, or 11% of r²SCAN+rVV10's value. RPBE, without dispersion, has the same sign as r²SCAN+rVV10.", "zero_point_term_to_add_eV": {"r²SCAN+rVV10": -0.12}}], "rate_constants": {"about": "log₁₀ of rates in s⁻¹ over one saddle at one site, by harmonic transition-state theory. Each takes its method's energies, and r²SCAN+rVV10's quantum vibrations of the atoms that the zero-point terms cover, with those under 50 cm⁻¹ raised to that. The spread is that of the methods with dispersion. It isn't the whole error, since tunnelling, other paths, anharmonic motion and the other atoms' entropy are left out. None is given where a barrier is too low for the theory, or from a molecule that the method binds by under 3kT. They haven't been checked against measurements, and aren't rates of growth or etching.", "tables": [{"of": "From the adsorbed complex over saddle 2. The molecule can desorb instead, so this doesn't rank gases by how readily they react. The products lie above this saddle, so the whole step can be far slower.", "rates": [{"celsius": 25, "log10_per_second": {"r²SCAN+rVV10": 0.4, "CCSD(T) on a cluster": -4.5, "HSE06-D3(BJ)": -2.4, "rev-vdW-DF2": -0.6, "RPBE": null, "ωB97M-V on a cluster": -3.0}, "spread_in_decades": 4.9}, {"celsius": 250, "log10_per_second": {"r²SCAN+rVV10": 3.5, "CCSD(T) on a cluster": 0.7, "HSE06-D3(BJ)": 1.9, "rev-vdW-DF2": 3.0, "RPBE": null, "ωB97M-V on a cluster": 1.6}, "spread_in_decades": 2.8}, {"celsius": 600, "log10_per_second": {"r²SCAN+rVV10": 5.0, "CCSD(T) on a cluster": 3.3, "HSE06-D3(BJ)": 4.1, "rev-vdW-DF2": 4.7, "RPBE": null, "ωB97M-V on a cluster": 3.8}, "spread_in_decades": 1.7}]}, {"of": "Backwards from the path's end over saddle 2. The molecule can desorb instead, so this doesn't rank gases by how readily they react.", "rates": [{"celsius": 25, "log10_per_second": {"r²SCAN+rVV10": -0.9, "CCSD(T) on a cluster": -1.4, "HSE06-D3(BJ)": -0.2, "rev-vdW-DF2": -0.4, "RPBE": null, "ωB97M-V on a cluster": -0.6}, "spread_in_decades": 1.2}, {"celsius": 250, "log10_per_second": {"r²SCAN+rVV10": 3.9, "CCSD(T) on a cluster": 3.6, "HSE06-D3(BJ)": 4.3, "rev-vdW-DF2": 4.1, "RPBE": null, "ωB97M-V on a cluster": 4.0}, "spread_in_decades": 0.7}, {"celsius": 600, "log10_per_second": {"r²SCAN+rVV10": 6.3, "CCSD(T) on a cluster": 6.1, "HSE06-D3(BJ)": 6.5, "rev-vdW-DF2": 6.5, "RPBE": null, "ωB97M-V on a cluster": 6.4}, "spread_in_decades": 0.4}]}]}, "notes": ["A separate search over sites and conformers found no product of this equation alone that lies more than 0.05 eV below this path's."], "states": {"about": "All of these are r²SCAN+rVV10's, unless a key names another method. An atom's number is its place in the cell, and a bonded neighbour is any atom within about 1.3 times the sum of the covalent radii, which at a saddle can be a mere contact. Energies count from the surface before the step, with any arriving gas far away. An imaginary wavenumber is from DFT's curvature along a direction that the optimiser's model gave, so its size is roughly a lower limit. Stiff vibrations are the harmonic ones above 1300 cm⁻¹, of the atoms around the reacting bonds alone. A slab's gap and edges are those of the whole thin slab at its k-points, surface states and underside included, so they aren't the material's own. Those points omit Γ, so they can overstate even the slab's gap, and serve only to compare states. Where a molecule has no bound empty level, its LUMO is a state of its box. The dipole is the whole cell's, and is positive where its positive end is on top. Bader's charges are left out where their basins were doubtful, and on a slab with covalent bonds between like atoms, where their signs can mislead. Hirshfeld's are on another scale, and are usually several times smaller. ", "in_order": [{"state": "the surface before the step", "is": "a minimum", "lengths_Å": {"Si49–Br73": 2.22}, "bonded_neighbours_Å": {"Si49": "Br73 2.22, Si41 2.35, Si48 2.35, Si52 2.42", "Br73": "Si49 2.22"}, "hirshfeld_charges_e": {"Si49": 0.08, "Br73": -0.07}, "gap_eV": {"r²SCAN+rVV10": 1.48, "HSE06-D3(BJ)": 1.93}, "band_edges_from_the_vacuum_eV": {"r²SCAN+rVV10": {"highest_filled": -5.95, "lowest_empty": -4.47}, "HSE06-D3(BJ)": {"highest_filled": -6.26, "lowest_empty": -4.33}}, "dipole_e_Å": -0.5}, {"state": "the first arriving gas", "is": "a molecule of H₂O", "lengths_Å": {"O81–H82": 0.96}, "stiff_vibrations_per_cm": [1629, 3778, 3882], "bonded_neighbours_Å": {"O81": "H82 0.96, H83 0.96", "H82": "O81 0.96"}, "hirshfeld_charges_e": {"O81": -0.31, "H82": 0.15}, "homo_lumo_gap_eV": {"r²SCAN+rVV10": 7.19, "HSE06-D3(BJ)": 7.95}}, {"state": "the second arriving gas", "is": "a molecule of H₂O", "lengths_Å": {"O84–H85": 0.96}, "stiff_vibrations_per_cm": [1629, 3778, 3882], "bonded_neighbours_Å": {"O84": "H85 0.96, H86 0.96", "H85": "O84 0.96"}, "hirshfeld_charges_e": {"O84": -0.31, "H85": 0.15}, "homo_lumo_gap_eV": {"r²SCAN+rVV10": 7.19, "HSE06-D3(BJ)": 7.95}}, {"state": "the adsorbed complex", "is": "a minimum off the path, the lowest that was found with the gas whole, which may lie at another site", "energy_eV": -0.63, "lengths_Å": {"O84–H82": 1.86, "O81–H82": 0.98, "O84–H85": 0.97, "H85–Br73": 2.79, "H86–Br74": 2.82}, "stiff_vibrations_per_cm": [1633, 1656, 3522, 3715, 3789, 3845], "bonded_neighbours_Å": {"Br73": "Si49 2.23", "Br74": "Si50 2.23", "O81": "H83 0.96, H82 0.98", "H82": "O81 0.98", "O84": "H86 0.97, H85 0.97", "H85": "O84 0.97", "H86": "O84 0.97"}, "hirshfeld_charges_e": {"Br73": -0.05, "Br74": -0.05, "O81": -0.33, "H82": 0.09, "O84": -0.27, "H85": 0.12, "H86": 0.12}, "gap_eV": {"r²SCAN+rVV10": 1.48, "HSE06-D3(BJ)": 1.93}, "dipole_e_Å": -0.57}, {"state": "the path's start", "is": "a minimum", "energy_eV": -0.32, "lengths_Å": {"Si49–O81": 1.96, "O84–H82": 1.54, "Br73–H85": 3.01, "O81–H82": 1.03, "O84–H85": 0.97, "Si49–Br73": 2.35}}, {"state": "saddle 1", "is": "a saddle", "energy_eV": -0.22, "lengths_Å": {"Si49–O81": 1.79, "O84–H82": 1.3, "Br73–H85": 3.44, "O81–H82": 1.13, "O84–H85": 0.98, "Si49–Br73": 2.71}, "angles_deg": {"H82–O81–Si49": 114, "Br73–Si49–O81": 77, "O81–H82–O84": 178, "H85–O84–H82": 111, "O84–H85–Br73": 102, "Si49–Br73–H85": 72}, "stiff_vibrations_per_cm": [1398, 1586, 1674, 3413, 3586, 3621], "bonded_neighbours_Å": {"Si49": "O81 1.79, Si41 2.34, Si48 2.35, Si52 2.43, Br73 2.71", "Br73": "Si49 2.71", "O81": "H83 0.98, H82 1.13, Si49 1.79", "H82": "O81 1.13", "O84": "H86 0.97, H85 0.98", "H85": "O84 0.98"}, "hirshfeld_charges_e": {"Si49": 0.14, "Br73": -0.18, "O81": -0.18, "H82": 0.11, "O84": -0.18, "H85": 0.12}, "gap_eV": {"r²SCAN+rVV10": 1.47, "HSE06-D3(BJ)": 1.92}, "dipole_e_Å": -0.22}, {"state": "intermediate 1", "is": "a minimum", "energy_eV": -0.37, "lengths_Å": {"Si49–O81": 1.74, "O84–H82": 1.28, "Br73–H85": 3.42, "O81–H82": 1.14, "O84–H85": 0.98, "Si49–Br73": 3.36}, "other_bonds_since_the_reactants": "Si48–Br73 formed"}, {"state": "saddle 2", "is": "a saddle", "energy_eV": -0.11, "lengths_Å": {"Si49–O81": 1.66, "O84–H82": 1.01, "Br73–H85": 1.9, "O81–H82": 1.66, "O84–H85": 1.09, "Si49–Br73": 3.68}, "angles_deg": {"H82–O81–Si49": 118, "Br73–Si49–O81": 52, "O81–H82–O84": 146, "H85–O84–H82": 99, "O84–H85–Br73": 160, "Si49–Br73–H85": 72}, "stiff_vibrations_per_cm": [1472, 1638, 1920, 2936, 3112, 3507], "bonded_neighbours_Å": {"Si49": "O81 1.66, Si41 2.35, Si48 2.37, Si52 2.38", "Br73": "none", "O81": "H83 1.00, Si49 1.66", "H82": "O84 1.01", "O84": "H86 0.98, H82 1.01, H85 1.09", "H85": "O84 1.09"}, "hirshfeld_charges_e": {"Si49": 0.15, "Br73": -0.25, "O81": -0.26, "H82": 0.13, "O84": -0.12, "H85": 0.09}, "gap_eV": {"r²SCAN+rVV10": 1.5, "HSE06-D3(BJ)": 1.95}, "dipole_e_Å": -0.41}, {"state": "the path's end", "is": "a minimum", "energy_eV": -0.72, "lengths_Å": {"Si49–O81": 1.64, "O84–H82": 0.98, "Br73–H85": 1.57, "O81–H82": 2.15, "O84–H85": 1.39, "Si49–Br73": 4.89}, "stiff_vibrations_per_cm": [1638, 3574, 3597, 3703], "bonded_neighbours_Å": {"Si49": "O81 1.64, Si48 2.37, Si41 2.38, Si52 2.41", "Br73": "H85 1.57", "O81": "H83 0.97, Si49 1.64", "H82": "O84 0.98", "O84": "H86 0.97, H82 0.98", "H85": "Br73 1.57"}, "hirshfeld_charges_e": {"Si49": 0.17, "Br73": -0.22, "O81": -0.28, "H82": 0.13, "O84": -0.18, "H85": 0.06}, "gap_eV": {"r²SCAN+rVV10": 1.49, "HSE06-D3(BJ)": 1.93}, "dipole_e_Å": -0.81}, {"state": "the surface after the step", "is": "a minimum", "lengths_Å": {"Si49–O81": 1.64}, "stiff_vibrations_per_cm": [3725], "bonded_neighbours_Å": {"Si49": "O81 1.64, Si41 2.36, Si48 2.36, Si52 2.42", "O81": "H83 0.97, Si49 1.64"}, "hirshfeld_charges_e": {"Si49": 0.17, "O81": -0.29}, "gap_eV": {"r²SCAN+rVV10": 1.48, "HSE06-D3(BJ)": 1.92}, "band_edges_from_the_vacuum_eV": {"r²SCAN+rVV10": {"highest_filled": -5.94, "lowest_empty": -4.47}, "HSE06-D3(BJ)": {"highest_filled": -6.27, "lowest_empty": -4.34}}, "dipole_e_Å": -0.5}, {"state": "the first leaving gas", "is": "a molecule of HBr", "lengths_Å": {"Br73–H85": 1.42}, "stiff_vibrations_per_cm": [2650], "bonded_neighbours_Å": {"Br73": "H85 1.42", "H85": "Br73 1.42"}, "hirshfeld_charges_e": {"Br73": -0.09, "H85": 0.09}, "homo_lumo_gap_eV": {"r²SCAN+rVV10": 6.77, "HSE06-D3(BJ)": 7.31}}, {"state": "the second leaving gas", "is": "a molecule of H₂O", "lengths_Å": {"O84–H82": 0.96}, "stiff_vibrations_per_cm": [1633, 3778, 3881], "bonded_neighbours_Å": {"H82": "O84 0.96", "O84": "H82 0.96, H86 0.96"}, "hirshfeld_charges_e": {"H82": 0.15, "O84": -0.31}, "homo_lumo_gap_eV": {"r²SCAN+rVV10": 7.2, "HSE06-D3(BJ)": 7.95}}]}, "structures": {"about": "Positions in Å of the reacting groups and the atoms that hold them, with the vacuum along +z. The minima and saddles are r²SCAN+rVV10's. The slab is periodic in its plane, so two bonded atoms may be printed a cell apart.", "the path's start": "Si41 4.15 6.72 13.71; Si48 1.52 4.05 13.70; Si49 3.24 5.03 15.07; Si52 4.89 3.20 14.89; Br73 1.47 6.05 16.24; O81 4.23 5.33 16.73; H82 3.77 4.75 17.45; H83 4.24 6.26 17.04; O84 2.96 3.76 18.31; H85 2.03 3.69 18.03; H86 3.33 2.88 18.18", "saddle 1": "Si41 4.14 6.72 13.70; Si48 1.46 4.03 13.74; Si49 3.25 4.96 14.96; Si52 4.95 3.23 14.86; Br73 0.98 6.07 15.94; O81 3.64 5.24 16.69; H82 3.21 4.46 17.38; H83 3.29 6.10 16.98; O84 2.69 3.54 18.15; H85 1.77 3.33 17.88; H86 3.20 2.73 18.02", "saddle 2": "Si41 4.15 6.72 13.64; Si48 1.43 4.05 13.87; Si49 3.36 4.93 14.93; Si52 5.00 3.19 14.85; Br73 0.46 5.46 17.12; O81 3.37 5.28 16.55; H82 3.10 4.04 17.63; H83 2.53 5.76 16.82; O84 2.42 3.56 18.21; H85 1.53 4.11 17.91; H86 2.35 2.63 17.90", "the path's end": "Si41 4.12 6.71 13.75; Si48 1.44 4.02 13.72; Si49 3.22 4.91 15.01; Si52 4.95 3.22 14.89; Br73 1.05 5.59 19.33; O81 2.99 5.09 16.62; H82 3.38 3.67 18.19; H83 2.24 5.56 17.03; O84 2.89 3.30 18.95; H85 2.00 4.34 19.20; H86 2.40 2.56 18.59"}, "run_times": ["search for the step's paths with the learned potential PET-MAD and D3(BJ) (86 atoms): 5,739 s on 16 vCPUs (AMD EPYC).", "starts for a second search with the learned potential PET-MAD and D3(BJ) (86 atoms): 294 s on 8 vCPUs (AMD EPYC).", "searches for saddles and their ends with a learned potential, and not DFT (86 atoms): 172 s on one shared H100.", "single points on a second search's paths with the learned potential PET-MAD and D3(BJ) (86 atoms): 79 s on 4 vCPUs (Intel Xeon).", "search for the lowest product with the learned potential PET-MAD and D3(BJ), 2 runs (83 to 86 atoms): 154 to 202 s each on 16 vCPUs (AMD EPYC).", "first guesses at the step's saddles with the learned potential PET-MAD and D3(BJ) (83 atoms): 192 s on 16 vCPUs (Intel Xeon).", "relaxations with a learned potential, and not DFT (81 atoms): 7 s on one shared H100.", "checks of the proposed structures with the learned potential PET-MAD and D3(BJ) (83 atoms): 22 s on 8 vCPUs (AMD EPYC).", "single points of a molecule or a capped cluster in HSE06-D3(BJ), ωB97M-V, r²SCAN+rVV10, in a triple-zeta basis, in PySCF, 9 runs (2 to 20 atoms): 12 to 161 s each on 8 vCPUs (AMD EPYC, Intel Xeon).", "CCSD(T) of a molecule or a capped cluster in a triple-zeta basis, with MP2 in a quadruple-zeta one, in PySCF, 5 runs (2 to 15 atoms): 5 to 147 s each on 8 vCPUs (AMD EPYC, Intel Xeon).", "CCSD(T) of a molecule or a capped cluster in a triple-zeta basis, with MP2 in a quadruple-zeta one, in PySCF, 4 runs (20 atoms): 455 to 596 s each on 16 vCPUs (AMD EPYC)."]}